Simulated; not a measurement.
{"formula": "FeCoNi6", "space_group": "P4/mmm", "property": "magnetocrystalline anisotropy and orbital moments", "method": {"name": "r²SCAN with spin–orbit coupling, in the projected form, by second variation, summed by tetrahedra", "program": "dft", "known_error": "On 20 ferromagnetic metals in our tests, given their measured structures and orders, it had the measured easy direction for 16 and the anisotropy constant within a factor of two for 10, but another order can reverse its sign. r²SCAN has no unique form for spins that can tilt. On 60 random magnets with small cells, in the DFT code but with smearing, older PAW data and coarser k-meshes, the spin–orbit part in its multicollinear form, which we trust less, differed from the projected form's by a median of 21%, and had the other sign for 6. In the projected form, second variation came within 10% of self-consistent runs for 56 of the 58 of those that had both."}, "notes": ["The anisotropy is for 0 K, and includes the dipolar energy. We haven't tested the orbital moments against measurements.", "An element's sites are numbered as they come in the structure.", "The remaining notes are on the crystal's structure and ground state.", "r²SCAN puts the magnetic metals Cr, Fe and Co too low in energy beside many of their compounds, so one that has been made can seem unstable, most of all where that element is among its competing phases.", "r²SCAN can give a metal moments that are too large, or that the real one lacks, and can choose the wrong order."], "values": {"anisotropy_constant_MJ_per_m3": -0.48, "anisotropy_energy_meV_per_magnetic_atom": -0.032, "easy_plane_at_right_angles_to": "c", "direction_is_clear_of_the_k_point_error": true, "field_that_turns_it_out_of_the_plane_T": 0.94, "spin_magnetisation_T": 1.29, "orbital_moments_μB": {"spins along c": {"Fe": 0.05, "Co": 0.071, "Ni1": 0.05, "Ni2": 0.045}, "spins along a": {"Fe": 0.053, "Co": 0.079, "Ni1": 0.045, "Ni2": 0.046}}}, "structure": {"cell": {"a": 4.968, "c": 3.489}, "sites": [["Fe", "1a", 0, 0, 0], ["Co", "1c", 0.5, 0.5, 0], ["Ni", "2f", 0, 0.5, 0], ["Ni", "4k", 0.251, 0.251, 0.5]], "relaxed_in": "r²SCAN", "starting_structure": "a calculated one from the Alexandria database"}, "ground_state": {"method": "r²SCAN", "program": "dft", "energy_above_hull_meV_per_atom": 18, "magnetic_order": "ferromagnetic"}, "notes_on_the_results": {"notes": ["Spin–orbit coupling is added to the collinear state by second variation. In r²SCAN the spin moments within atomic spheres are Fe 3.18, Co 2.08, Ni1 0.80, Ni2 0.81 μB. The magnetic atoms are taken to be those of Fe, Co, Ni1 and Ni2.", "The spins lie in the plane at right angles to c. Along c they cost 0.0324 meV per magnetic atom more, so K = −0.48 MJ/m³, to within about 0.03 from the k-points and how they are summed.", "In meV per magnetic atom, the energy along a less that along c is made of −0.0305 from spin–orbit coupling in second variation with smearing, −0.0023 from removing the smearing and +0.0004 from the dipolar fields between the atoms (without a sample's shape). Half the change in each element's spin–orbit energy is Fe −0.0070, Co −0.0311, Ni +0.0080. That splits what two elements cause together equally between them, and would add up to the first part if second order were exact.", "Orbital moments are means over a site's atoms, projected on orthogonalised (Löwdin) atomic orbitals, in second variation, and positive where parallel to the atom's spin.", "As a magnet it has no easy axis, and so no magnetic hardness.", "The dipolar part is summed over the spin density of the run without spin–orbit coupling. It leaves out each atom's field on itself, taking an atom to be all the points that lie nearest to it.", "In its projected form, r²SCAN sees the spin density only along the direction that is being tested, so a tilt of the spins away from that direction has no exchange field.", "The finest k-mesh has 3,456 points. The directions' energies are summed on it by tetrahedra, which have no smearing but converge more slowly with the k-mesh. The density, the spin and orbital moments and the elements' shares have a Gaussian smearing of 0.1 eV. The PAW data and the cutoff, of 561 eV, are the defaults of the DFT code."]}, "run_times": {"this_property": ["r²SCAN single point (8 atoms, 432 k-points, spin-polarised): 26 s on 4 vCPUs (Intel Xeon).", "NumPy and SciPy, dipolar sum over the spin density: 4 s on 4 vCPUs (Intel Xeon).", "r²SCAN single point with force-theorem magnetic anisotropy, continued from the converged state (8 atoms, 432 k-points, 3,456-point k-mesh for the non-self-consistent bands, spin-polarised): 3.0 min on 4 vCPUs (Intel Xeon).", "Together these used 14 vCPU-minutes."]}}